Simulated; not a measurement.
{"formula": "HoHg2", "space_group": "P6/mmm", "property": "magnetic ground state among collinear orders", "method": {"name": "r²SCAN", "program": "our DFT code", "known_error": "On metals with no moment on V to Ni or in an f shell in our tests, it told rightly whether a magnet has a net moment or is an antiferromagnet in 4 of 7, gave moments to 7 of 18 that have no magnetic order, and made weak magnets' moments several times too large. Its competing phases and elements may have used one too. Put on one zero, their energies agreed within 0.13 meV per atom in nine of ten, but about one magnetic run in fifty ended in another state."}, "notes": ["The moments are spins alone, and a site's is that within a sphere whose radius is about 0.4 of its atom's shortest bond.", "The values with spin–orbit coupling rest on a further run, with no atom moved and the spins started along c. All the others leave it out. That run, and the one without it on the same k-points, are VASP's in r²SCAN, since our DFT code can't add it with our PAW files that hold 4f electrons in the core. VASP's hold them there too.", "The polarisation is averaged over about 0.1 eV.", "Ho is calculated as trivalent, with its 4f electrons held in the core, so their moment and levels are left out. Its PAW file is pslibrary's, regenerated with an added f projector that was set by agreement with VASP.", "The ground state's values with spin–orbit coupling are our DFT code's without it, plus the changes that VASP finds in r²SCAN, since our DFT code can't add it with our PAW files that hold 4f electrons in the core."], "caution": "Some of these results are doubtful; see the notes after them.", "structure": {"cell": {"a": 4.852, "c": 3.437}, "sites": [["Ho", "1a", 0, 0, 0], ["Hg", "2d", "1/3", "2/3", 0.5]], "relaxed_in": "r²SCAN", "starting_structure": "a measured one from the Crystallography Open Database"}, "values": {"magnetic_order_without_4f_moments": "ferromagnetic", "kind_of_order_is_decided_in_this_method": true, "net_moment_without_4f_moments_μB_per_formula_unit": 0.2, "magnetisation_without_4f_moments_T": 0.034, "site_moments_without_4f_moments_μB": {"Ho": 0.11}, "spin_polarisation_at_fermi_level_percent_without_4f_moments": 21, "with_spin_orbit": {"net_spin_moment_without_4f_moments_μB_per_formula_unit": 0.17}, "without_it_on_the_same_k_points": {"net_spin_moment_without_4f_moments_μB_per_formula_unit": 0.18}, "list_of_orders": [{"order": "parallel spins", "energy_meV_per_magnetic_atom": 0}, {"order": "no moments", "energy_meV_per_magnetic_atom": 0.8}]}, "ground_state": {"method": "r²SCAN", "program": "our DFT code", "energy_above_hull_meV_per_atom": 17}, "notes_on_the_results": {"notes": ["By their coarse meshes of k-points, the list's energies can be several meV off.", "Its only moments lie outside the 4f shells of Ho. The real crystal's order would be set by the 4f moments, which are left out.", "Learned potentials relaxed some other structures of this formula and put them higher, and DFT didn't calculate them, so one may still be lower.", "DFT often gives a metal weak moments, outside its 4f shells, that the real one lacks, so this one's may not be real.", "This is the lowest state found from five collinear starts. The list's distances and energies, per Ho, are from rougher runs with fewer k-points, on the structure relaxed from parallel spins. With the two compared states relaxed and with the full k-points, the best other state lies 4.3 meV per Ho higher."]}}